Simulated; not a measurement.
{"formula": "WAl5", "space_group": "P6_322", "property": "electric field gradients and quadrupole couplings", "method": {"name": "r²SCAN", "program": "dft", "known_error": "In our tests on 74 crystals, 83 quadrupole couplings of various elements lay typically 10% from the measured ones, and within 25% four times in five, though small ones can be far off."}, "notes": ["The gradients are for atoms at rest. Vzz is the tensor's principal value of largest size. A coupling is the size of eQVzz/h, for the isotope's tabulated quadrupole moment Q (Stone, IAEA, INDC(NDS)-0833, 2021). A site's number counts its element's sites in the structure's order.", "Spin–orbit coupling is left out, which can move the gradients at and beside W. In our tests it moved some heavy elements' by next to nothing, and Bi's in Bi₂Se₃ by over half.", "We haven't compared a gradient at W with measurement, so the known error doesn't cover it."], "caution": "Some of these results are doubtful; see the notes after them.", "values": {"sites": {"W": {"Vzz_1e21_V_per_m2": 15.0, "asymmetry": 0.0}, "Al1": {"Vzz_1e21_V_per_m2": 2.61, "asymmetry": 0.0, "Vzz_axis": "along c", "isotope": "27Al", "quadrupole_coupling_size_MHz": 9.24, "highest_NQR_line_MHz": 2.77}, "Al2": {"Vzz_1e21_V_per_m2": 1.19, "asymmetry": 0.0, "Vzz_axis": "along c", "isotope": "27Al", "quadrupole_coupling_size_MHz": 4.23, "highest_NQR_line_MHz": 1.27}, "Al3": {"Vzz_1e21_V_per_m2": -3.24, "asymmetry": 0.55, "Vzz_axis": "at 17° to its shortest bond (to W)", "isotope": "27Al", "quadrupole_coupling_size_MHz": 11.5, "highest_NQR_line_MHz": 3.27}}}, "structure": {"cell": {"a": 4.869, "c": 8.831}, "sites": [["W", "2c", "1/3", "2/3", 0.25], ["Al", "2b", 0, 0, 0.25], ["Al", "2d", "1/3", "2/3", 0.75], ["Al", "6g", 0.6629, 0, 0]], "relaxed_in": "r²SCAN", "starting_structure": "a calculated one from the Materials Project"}, "ground_state": {"method": "r²SCAN", "program": "dft", "energy_above_hull_meV_per_atom": 0, "magnetic_order": "none"}, "notes_on_the_results": {"notes": ["By Löwdin's projections, Al1's p orbital along the axis of Vzz holds 0.59 electrons, and the two across it 0.76 each on average; Al2's p orbital along the axis of Vzz holds 0.68 electrons, and the two across it 0.77 each on average; Al3's p orbital along the axis of Vzz holds 0.82 electrons, and the two across it 0.65 each on average. These counts move charge from anions to cations, so they compare only between sites with like neighbours, and to about 0.03 electron. So small an imbalance says little about the gradient.", "At W, a coarser mesh of k-points may change the gradient by up to a quarter, or by 0.04 × 10²¹ V/m² where it is small."]}, "run_times": {"this_property": ["r²SCAN single point with electric field gradients (12 atoms, 1,352 k-points): 7 s on 16 vCPUs (AMD EPYC).", "r²SCAN single point with electric field gradients (12 atoms, 600 k-points): 11 s on 4 vCPUs (Intel Xeon).", "r²SCAN single point (12 atoms, 600 k-points): 16 s on 4 vCPUs (AMD EPYC).", "Together these used 3.7 vCPU-minutes."]}}